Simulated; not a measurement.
{"formula": "CuS3O9", "space_group": "Cc", "property": "effective masses", "method": {"name": "r²SCAN without spin–orbit coupling or phonons, as the bare bands' conductivity masses, averaged over each edge's carriers at 300 K", "program": "The DFT code and BoltzTraP2 26.3.1", "known_error": "We have no test on magnets or on bands as narrow as its electrons' and holes', whose masses depend strongly on the functional, and whose real carriers often hop as small polarons."}, "notes": ["A carrier's mass is the harmonic mean over directions.", "The distance to the next band is the least at one k-point, among the states within 0.1 eV of the edge.", "The masses are averaged over magnetic domains.", "The moments are held in their order, which a real crystal may have lost at 300 K. Another order, even of nearly the same energy, can halve or double a heavy mass.", "Values are capped at 50 mₑ. A heavier mass is only rough, and the interpolation's noise can make it far too light.", "The remaining notes are on the crystal's structure and ground state.", "r²SCAN binds monovalent Cu in oxides too weakly against divalent Cu and the metal, by about 0.1 eV for each Cu atom in our test against measurement. So it makes Cu₂O unstable against CuO and Cu, though the real one is stable.", "r²SCAN can choose the wrong magnetic order, or give one to a crystal that really has none."], "caution": "Some of these results are doubtful; see the notes after them.", "values": {"electron_mass_mₑ": 41, "electron_masses_by_direction_mₑ": {"along c": 14, "normal to the bc plane": "over 50", "along b": "over 50"}, "electron_density_of_states_mass_mₑ": 21, "effective_density_of_conduction_states_at_300_K_per_cm3": 2.3e+21, "distance_to_the_next_conduction_band_of_its_spin_eV": 0.0, "hole_mass_mₑ": "over 50", "hole_masses_by_direction_mₑ": {"at 10° from the normal to the ab plane": 30, "at 10° from a": "over 50", "along b": "over 50"}, "hole_density_of_states_mass_mₑ": 14, "effective_density_of_valence_states_at_300_K_per_cm3": 1.3e+21, "distance_to_the_next_valence_band_of_its_spin_eV": 0.16}, "structure": {"cell": {"a": 13.399, "b": 7.485, "c": 8.819, "beta": 126.75}, "sites": [["Cu", "4a", 0, 0.2422, 0], ["S", "4a", 0.1026, 0.457, 0.8038], ["S", "4a", 0.2379, 0.039, 0.7593], ["S", "4a", 0.364, 0.4897, 0.6234], ["O", "4a", 0.0514, 0.3308, 0.6548], ["O", "4a", 0.0801, 0.3531, 0.251], ["O", "4a", 0.0824, 0.4232, 0.947], ["O", "4a", 0.1643, 0.0405, 0.0726], ["O", "4a", 0.253, 0.4335, 0.9143], ["O", "4a", 0.3202, 0.3352, 0.6608], ["O", "4a", 0.3321, 0.0756, 0.4106], ["O", "4a", 0.3925, 0.3534, 0.2418], ["O", "4a", 0.4629, 0.46, 0.601]], "relaxed_in": "r²SCAN", "starting_structure": "a calculated one from the Alexandria database"}, "ground_state": {"method": "r²SCAN", "program": "dft", "energy_above_hull_meV_per_atom": 29, "magnetic_order": "antiferromagnetic"}, "notes_on_the_results": {"notes": ["Electrons: 14.3 mₑ along c, 400 normal to the bc plane and 700 along b, with a harmonic mean of 40.6. Their density-of-states mass, with all bands and valleys, is 20.6 mₑ. At the edge's own wavevector, the next band of its spin lies 0.10 eV higher. Among the states within 0.1 eV of the edge, that vertical distance falls to zero.", "Holes: 29.5 mₑ at 10° from the normal to the ab plane, 58 at 10° from a and 110 along b, with a harmonic mean of 50. Their density-of-states mass, with all bands and valleys, is 14.1 mₑ. At the edge's own wavevector, the next band of its spin lies 0.20 eV lower. Among the states within 0.1 eV of the edge, that vertical distance falls to about 0.16 eV.", "The gap of these bands, 1.40 eV, is well under HSE06's, 3.93, but HSE06 can overstate the gaps of such compounds, so either may be the nearer.", "The magnetic cell is twice as large as the crystal's primitive cell. That folds the bands, so the next band can be the same one, brought from another wavevector.", "The remaining notes are on the crystal's structure and ground state.", "Without a U, the gap in r²SCAN of a compound with moments on an open d shell can be several times too narrow."]}, "run_times": {"this_property": ["r²SCAN single point with band energies, 7 runs (52 atoms, 64 k-points, spin-polarised): from 94 s (bands at 2 k-points) to 7.2 min (bands at 160 k-points) on 16 vCPUs (AMD EPYC), summing to 33 min.", "BoltzTraP2, band interpolation and Boltzmann transport (52 atoms, 12 bands, 142 irreducible k-points): 3 s on 4 vCPUs (Intel Xeon).", "Together these used 8.8 vCPU-hours."]}}